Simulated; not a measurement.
{"formula": "ZrSnF6", "space_group": "P2/c", "property": "point defect", "of": {"defect": "Sb on Sn's site"}, "method": {"name": "HSE06 supercell at one k-point, with the atoms held where r²SCAN+rVV10 left them after a search in PBEsol, and corrected for its size", "program": "VASP 6.6.1, with our DFT code for the band gap and the permittivities, and pydefect 0.10.1 for the correction"}, "notes": ["Charges from +1 to −3 were calculated, in a supercell of 96 atoms whose images lie 10.3 Å apart. There, at one mean-value k-point, away from Γ, VASP relaxed 20 defect structures with PBEsol, and then, with r²SCAN+rVV10, the best at each charge that the defect held. A relaxation stops, often at its first step in the second functional, once it is predicted to gain under 4 meV more in the first or 8 meV in the second, and that gain is counted. One that runs out of steps may have up to 50 meV left. The size correction (after Kumagai and Oba) uses a static permittivity of 10 to 26 by axis.", "Only the nearest neighbours are listed, so longer bonds may be left out.", "The remaining notes are on the crystal's structure and ground state.", "The gap of a halide in r²SCAN+rVV10 is typically 25 to 35% too narrow, by our tests."], "caution": "Some of these results are doubtful; see the notes after them.", "structure": {"cell": {"a": 6.614, "b": 5.128, "c": 7.319, "beta": 120.01}, "sites": [["Zr", "2e", 0, 0.02, 0.25], ["Sn", "2f", 0.5, 0.5294, 0.25], ["F", "4g", 0.1074, 0.1955, 0.0262], ["F", "4g", 0.2351, 0.3075, 0.4157], ["F", "4g", 0.3083, 0.1689, 0.8099]], "relaxed_in": "r²SCAN+rVV10", "starting_structure": "a measured one from the Crystallography Open Database"}, "values": {"host_band_gap_eV": 5.03, "stable_charges": null, "transition_levels": [{"charges": "+1/-1", "above_valence_band_eV": null, "below_conduction_band_eV": null}, {"charges": "-1/-3", "above_valence_band_eV": null, "below_conduction_band_eV": null}]}, "ground_state": {"method": "r²SCAN+rVV10", "program": "our DFT code", "energy_above_hull_meV_per_atom": 0, "magnetic_order": "none"}, "notes_on_the_results": {"notes": ["VASP then ran HSE06 on five of the defect's structures and on the perfect cell, with the atoms held. Those are the states that were stable in r²SCAN or might become so, and the hybrid hasn't tested any other charge. The valence-band top is the perfect cell's highest level, moved by r²SCAN's step from its k-point to the true top, and the gap of 5.0 eV is HSE06's by our DFT code. These values leave out spin–orbit coupling, which narrows the ground state's gap by 0.04 eV.", "The study in r²SCAN has these doubts. At a charge of −1, but for the move of the conduction-band bottom to HSE06's, electrons are bound hardly more deeply than in the perfect crystal, if at all, and may lie on the host. So that charge isn't counted. At a charge of −3, but for the move of the conduction-band bottom to HSE06's, electrons are bound hardly more deeply than in the perfect crystal, if at all, and may lie on the host. So that charge isn't counted. Whether a charge more negative than +1 is stable isn't known, since that turns on an energy that this method can't give. The hybrid ran only on its structures, so a level beside a charge of −1 and −3 isn't settled here either.", "As the Fermi level rises through the gap, the defect's charge seems to go from +1 to −1, then −3. (+1/−1) isn't settled, and came out 3.53 eV above the valence-band top and 1.50 eV below the conduction-band bottom. It takes more than one electron at once (negative U), and there the charge 0 lies 0.19 eV higher. (−1/−3) isn't settled, and came out 3.69 eV above the valence-band top and 1.34 eV below the conduction-band bottom. It takes more than one electron at once (negative U), and there the charge −2 lies 0.22 eV higher.", "Counting from the valence-band top, the study from r²SCAN+rVV10's energies, in the same gap, has (+1/−1) at 3.53 eV; (−1/−3) at 3.66 eV. Not all of that study's levels are settled.", "At a charge of +1, it has 4 F at 2.00 to 2.16 Å, where Sn had 4 F at 2.18 to 2.34 Å. At a charge of −1, it has 3 F at 2.13 to 2.46 Å, where Sn had 4 F at 2.18 to 2.34 Å (of which 2 F are now 2.77 to 2.99 Å away), and lies 0.5 Å off the site. At a charge of −3, it has 2 F at 2.27 Å, where Sn had 4 F at 2.18 to 2.34 Å (of which 4 F are now 3.29 to 3.41 Å away), and lies 1.5 Å off the site, and 2 Sn atoms have moved 1.0 Å towards the defect's site.", "At a charge of −3 at least one starting structure didn't settle, or rearranged the whole cell, and is left out.", "HSE06 often makes so wide a gap too narrow, by a few tenths of an eV or, in the widest, by over 2 eV, so levels may lie further from one edge or both than is given, and one just inside the true gap may be missed.", "The remaining notes are on the crystal's structure and ground state.", "Only estimates put some other structures of this formula higher, so one may still be lower. They rest partly on a stored DFT result in our DFT code's r²SCAN, shifted by a fit to the scale of our DFT code's r²SCAN+rVV10, and partly on a structure that a learned potential relaxed, and DFT didn't."], "on_the_method": {"known_error": "Twenty donors' levels were 0.13 eV from measured ones on average, but the eight deeper than 0.1 eV were 0.3 off and the worst 1.2."}}, "run_times": {"this_property": ["Our DFT code, r²SCAN single point (16 atoms, 48 k-points): 8 s on 4 vCPUs (AMD EPYC).", "Our DFT code, r²SCAN single point (16 atoms, 180 k-points): 6 s on 16 vCPUs (AMD EPYC).", "Our DFT code, r²SCAN single point with band energies (16 atoms, 48 k-points, bands at 103 k-points): 12 s on 16 vCPUs (Intel Xeon).", "Our DFT code, r²SCAN single point with band energies, 2 runs (16 atoms, 48 k-points): 11 s (bands at 18 k-points) and 12 s (bands at 33 k-points) on 4 vCPUs (AMD EPYC).", "Our DFT code, HSE06 single point with band energies (16 atoms, 30 k-points, bands at 2 k-points): 53 s on 16 vCPUs (AMD EPYC).", "Our DFT code, r²SCAN single point with band energies (16 atoms, 96 k-points, bands at 4 k-points): 9 s on 4 vCPUs (AMD EPYC).", "Our DFT code, r²SCAN DFPT Γ-point phonons, permittivity and Born charges with their ground state (16 atoms, 48 k-points, further k-points of its own for the field's response): 30 s on 16 vCPUs (AMD EPYC).", "pydefect, finite-size charge corrections, 25 runs: 2 to 4 s each on 4 vCPUs, summing to 55 s.", "Its runs, timed or not, include those on the perfect crystal, and the semilocal search for the defect's structures."]}}